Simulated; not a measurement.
{"formula": "Ag2CdSnSe2S2", "space_group": "C2", "property": "piezoelectric response", "method": {"name": "r²SCAN+rVV10, from the Berry phases and stresses of strained cells, the Born charges and the vibrations at Γ, at 0 K, with the response to a field in r²SCAN", "program": "dft", "known_error": "In our tests of r²SCAN on three crystals like wurtzite, d₃₃ was 2 to 20% from the measured one, and a soft crystal's coefficients, or those whose electrons' and atoms' parts largely cancel, can be much further off."}, "notes": ["The coefficients are the independent ones of one domain, in Voigt's notation, with x along a and y in the plane of a and b. e is for a held strain, and d for a free crystal.", "The values leave out spin–orbit coupling.", "The remaining notes are on the crystal's structure and ground state.", "r²SCAN+rVV10 puts Cu's and Ag's filled d levels too high, so such a compound's gap is typically 0.6 to 1.1 eV too narrow, and can close."], "values": {"largest_longitudinal_e_C_per_m2": 0.35, "largest_longitudinal_d_pC_per_N": 9.8, "largest_shear_d_pC_per_N": 18.5, "size_of_hydrostatic_d_pC_per_N": 0.0, "largest_longitudinal_g_mV_m_per_N": 95.1, "largest_thickness_coupling_k2_percent": 1.5, "largest_shear_thickness_coupling_k2_percent": 5.0, "largest_clamped_film_e31f_C_per_m2": 0.39, "largest_harvesting_figure_GPa": 1.5, "e_C_per_m2": {"e14": -0.18, "e16": 0.22, "e21": 0.21, "e22": 0.0, "e23": -0.27, "e25": -0.15, "e34": -0.22, "e36": -0.21}, "d_pC_per_N": {"d14": -8.1, "d16": 11.4, "d21": 7.4, "d22": 1.9, "d23": -9.2, "d25": -7.3, "d34": -12.8, "d36": -13.0}, "elastic_constants_GPa": {"C11": 70.6, "C12": 49.3, "C13": 45.3, "C22": 61.9, "C23": 51.6, "C33": 71.4, "C44": 19.3, "C55": 11.5, "C66": 17.8, "C15": -2.6, "C25": 0.3, "C35": 5.5, "C46": -1.8}}, "structure": {"cell": {"a": 13.42, "b": 5.813, "c": 5.84, "beta": 115.35}, "sites": [["Ag", "4c", 0.2498, 0, 0.2867], ["Cd", "2a", 0, 0.5089, 0], ["Sn", "2b", 0, 0.0143, 0.5], ["Se", "4c", 0.1295, 0.7674, 0.867], ["S", "4c", 0.1168, 0.2491, 0.372]], "relaxed_in": "r²SCAN+rVV10", "starting_structure": "a calculated one from the Open Quantum Materials Database"}, "ground_state": {"method": "r²SCAN+rVV10", "program": "dft", "energy_above_hull_meV_per_atom": 20, "magnetic_order": "none"}, "notes_on_the_results": {"notes": ["The longitudinal e is largest in size along (x, y, z) = (0.27, 0.58, 0.77), at −0.35 C/m². Of that, +0.66 comes from the electrons with the atoms held, and −1.01 from the atoms' shifts.", "A plate's most nearly longitudinal thickness vibration has a coupling k² of up to 1.5%, with the plate's normal along (x, y, z) = (0.28, 0.58, 0.77). Along it, the static permittivity with the cell held is 11.1, and the stiffness against stretching is 80 GPa. A shear thickness vibration's k² is up to 5.0%, with the normal along (x, y, z) = (−0.32, 0.70, 0.64). Its motion is along (x, y, z) = (0.90, 0.01, 0.44), with an e of 0.30 C/m² in size and a stiffness at zero field of 16.4 GPa. The static permittivity along that normal is 11.5.", "In a film that its substrate holds in the plane, the transverse coefficient e₃₁,f, which is the charge on its faces for a stretch in the plane, is up to 0.39 C/m² in size, with the film's normal along (x, y, z) = (0.25, 0.59, 0.77). With that normal, e₃₁,f is +0.39 C/m² for a stretch along (x, y, z) = (0.74, −0.63, 0.24), against +0.31 for one across that. Of the +0.39, −0.75 comes from the electrons with the atoms held, and +1.14 from the atoms' shifts. The harvesting figure e₃₁,f²/ε is up to 1.5 GPa, with the normal along (x, y, z) = (0.26, 0.59, 0.77), where the film's relative permittivity is 11.3.", "In size, the largest longitudinal d is 9.8 pC/N, along (x, y, z) = (0.25, 0.56, 0.79). The largest voltage coefficient g of a plate with electrodes on its faces, which is d over the free crystal's permittivity, both along its normal, is 95.1 mV m/N, along (x, y, z) = (0.27, 0.55, 0.79). The largest shear coefficient of any cut is 18.5 pC/N in size, with the field along c, which is (x, y, z) = (−0.43, 0.00, 0.90), and the shear in the plane normal to the field. The hydrostatic coefficient, which is the polarisation that an equal pressure on all sides gives, is 0.0 pC/N in size. For a field along the polar axis, in whichever sense gives the larger result, the least of the three principal strain coefficients is −8.1 pC/N."]}, "run_times": {"this_property": ["r²SCAN+rVV10 finite-difference Γ-point phonons with their ground state (8 atoms, 200 k-points): 5.4 min on 16 vCPUs (AMD EPYC).", "r²SCAN DFPT permittivity and Born charges with their ground state (8 atoms, 200 k-points, further k-points of its own for the field's response): 8 s on one H100 GPU.", "r²SCAN+rVV10 single point with Berry-phase polarisation, 9 runs (8 atoms, 8×8×8 k-mesh): 52 s to 1.8 min each on 16 vCPUs (AMD EPYC), summing to 12 min.", "Together these used 4.7 vCPU-hours and 8 s of an H100."]}}